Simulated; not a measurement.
{"formula": "C10H10FNO3S", "space_group": "P-1", "property": "refractive index and optical absorption", "method": {"name": "r²SCAN+rVV10 by independent particles, moved to HSE06's gap, without excitons, local fields, phonons or spin–orbit coupling", "program": "dft", "known_error": "In our tests on three crystals of molecules or rare-gas atoms the refractive index was 6 to 9% too high, partly because their relaxed cells are denser than the measured ones."}, "notes": ["Local fields, which are strong in a molecule or a molecular ion, would lower the index most along its bonds, and can halve the birefringence, though they hardly changed a carbonate's.", "The onsets rest on HSE06's gap, which is too narrow in such crystals, and leave out excitons, which lower a real edge and so take back much of that error, or reverse it. In our two tests, that gap lay 0.3 and 0.4 eV above the measured edge of absorption.", "Coordinates of k are in the reciprocal axes of the conventional cell."], "caution": "The crystal's structure or ground state is in some doubt; see the notes after the results.", "structure": {"cell": {"a": 7.291, "b": 8.323, "c": 8.851, "alpha": 105.5, "beta": 98.3, "gamma": 95.66}, "sites": [["C", "2i", 0.0202, 0.2566, 0.0905], ["C", "2i", 0.0878, 0.454, 0.7518], ["C", "2i", 0.2369, 0.0255, 0.6204], ["C", "2i", 0.279, 0.069, 0.7858], ["C", "2i", 0.3293, 0.105, 0.3735], ["C", "2i", 0.3372, 0.1185, 0.5423], ["C", "2i", 0.4197, 0.2017, 0.8706], ["C", "2i", 0.4785, 0.253, 0.6261], ["C", "2i", 0.4801, 0.2513, 0.3698], ["C", "2i", 0.4822, 0.7079, 0.21], ["H", "2i", 0.0293, 0.6073, 0.2103], ["H", "2i", 0.0812, 0.1441, 0.0982], ["H", "2i", 0.1114, 0.7774, 0.9944], ["H", "2i", 0.1196, 0.3426, 0.0584], ["H", "2i", 0.1184, 0.3766, 0.6407], ["H", "2i", 0.1297, 0.9212, 0.553], ["H", "2i", 0.213, 0.4868, 0.8435], ["H", "2i", 0.2049, -0.001, 0.8507], ["H", "2i", 0.3331, 0.5707, 0.4378], ["H", "2i", 0.4538, 0.2343, 0.9996], ["O", "2i", 0.1614, 0.4023, 0.3962], ["O", "2i", 0.2339, 0.0044, 0.2567], ["O", "2i", 0.4841, 0.7108, 0.7469], ["N", "2i", 0.4383, 0.673, 0.4751], ["S", "2i", 0.027, 0.6449, 0.7149], ["F", "2i", 0.3441, 0.5808, 0.1274]], "relaxed_in": "r²SCAN+rVV10", "starting_structure": "a measured one from the Crystallography Open Database"}, "values": {"refractive_index_at_long_wavelengths": 1.77, "electronic_permittivity": 3.13, "refractive_index_at_589_nm": 1.83, "refractive_index_at_589_nm_by_polarisation": {"at 40° from a": 1.59, "at 48° from b": 1.86, "at 4° from c": 2.02}, "birefringence_at_long_wavelengths": 0.376, "birefringence_at_589_nm": 0.438, "abbe_number": 13, "onset_of_direct_absorption_at_1_per_μm_eV": 2.94, "onset_above_band_gap_eV": 0.1, "onset_of_direct_absorption_at_10_per_μm_eV": 3.24, "direct_absorption_at_589_nm_per_μm": 0, "efficiency_of_an_ideal_solar_cell_0.5_μm_thick_by_direct_absorption_percent": 4.9}, "ground_state": {"method": "r²SCAN+rVV10", "program": "dft", "energy_above_hull_meV_per_atom": 276, "magnetic_order": "none"}, "notes_on_the_results": {"notes": ["Every transition is moved up by 0.87 eV, which makes the least direct gap 2.94 eV, as in HSE06. The band gap in HSE06 is 2.85 eV, and without phonons nothing is absorbed between the two.", "The transition across r²SCAN+rVV10's least direct gap, at the zone-boundary point k = (0.5, 0.5, −0.5), is weak: its Kane energy 2|p|²/m is 0.02 eV, as a mean over polarisations. The first transition at that point whose mean Kane energy is 1 eV or more lies 2.60 eV higher.", "Some polarisation reaches 1 per μm at 2.94 eV, and at 3.24 eV all of them do, a spread of 0.30 eV. The first polarisation lies at 40° from a and the last at 49° from c, 84° apart.", "Up to 10 eV, the mean ε₂, smoothed by 0.1 eV, has 6 peaks, of which the lowest in energy and the most prominent are 0.92 at 3.2 eV, 3.1 at 4.2 eV, 3.5 at 5.6 eV and 2.4 at 6.9 eV.", "Sunlight (AM1.5G) offers 2.8 mA/cm² above the band gap of 2.85 eV, of which a film 500 nm thick on a mirror, with no reflection at its front, absorbs 2.1 by direct transitions. With only the radiative loss of a perfect absorber with that gap, a film's efficiency would be 4.9%.", "The remaining notes are on the crystal's structure and ground state.", "Its volume ends 5% smaller than in the measured structure from which it began. The calculation leaves out thermal and zero-point expansion.", "In our tests on crystals of molecules, so narrow a gap in r²SCAN+rVV10 was typically 25 to 40% narrower than HSE06's, which may itself be too narrow."]}, "run_times": {"this_property": ["HSE06 single point with band energies (52 atoms, 24 k-points, bands at 6 k-points): 36 s on 32 vCPUs (Intel Xeon).", "r²SCAN+rVV10 single point with independent-particle optics (52 atoms, 36 k-points, 210 bands, k·p interpolation between the k-points): 64 s on 16 vCPUs (Intel Xeon).", "r²SCAN+rVV10 single point with independent-particle optics (52 atoms, 36 k-points, 1 k-point for the optics, 67 empty bands): 43 s on 16 vCPUs (Intel Xeon).", "Together these used 48 vCPU-minutes."]}}